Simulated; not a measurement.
{"formula": "MoB2", "space_group": "R-3m", "property": "dilute substitutional solute", "of": {"solute": "Al"}, "method": {"name": "r²SCAN supercell, relaxed in a fixed cell and corrected for its strain", "program": "dft", "known_error": "In pure non-magnetic metals, plain r²SCAN missed 22 measured heats of solution by 0.13 eV on average and up to 0.5, 32 changes of volume by 0.6 Å³ and up to 3.8, with transition metals' the worst, and 18 bindings with a vacancy by 0.07 eV and up to 0.2, and all three heats at saturation were 0.3 to 0.7 eV too high; no compound was checked."}, "notes": ["One atom of Al took the place of one of Mo or B in a supercell of 96 atoms that repeats every 9.8 Å, and the atoms were relaxed in the fixed cell. Each of three unlike sites was calculated.", "An element's sites are numbered in the order in which the structure lists them."], "structure": {"cell": {"a": 3.014, "c": 20.861}, "sites": [["Mo", "6c", 0, 0, 0.0755], ["B", "6c", 0, 0, 0.1816], ["B", "6c", 0, 0, 0.3322]], "relaxed_in": "r²SCAN", "starting_structure": "a calculated one from the Materials Project"}, "values": {"replaces": "Mo", "heat_of_solution_from_its_element_eV": 0.27, "chemical_potential_of_the_replaced_atom_for_that_heat_from_its_element_eV": -1.35, "heat_of_solution_at_saturation_eV": 0.47, "change_of_volume_Å3_per_solute_atom": -0.6}, "ground_state": {"method": "r²SCAN", "program": "dft", "energy_above_hull_meV_per_atom": 0, "magnetic_order": "none"}, "notes_on_the_results": {"notes": ["Its heat of solution on Mo is 0.27 eV, counted from fcc Al (space group Fm-3m). That is for the growth of the host that favours the solute most, with a chemical potential, counted from the element at 0 K, of −1.35 eV for Mo, in equilibrium with elemental B. The heat would be 2.00 eV on B1 and 4.28 eV on B2, in the growth that favours each. So those differences needn't be site preferences. The Al prefers the site of Mo to that of B1 by 2.03 eV where the host is grown poorest in Mo, and the site of Mo to that of B1 by 1.13 eV where it is poorest in B. At saturation the heat on Mo is 0.47 eV, with chemical potentials, counted from the elements at 0 K, of −0.13 eV for Al and −1.28 eV for Mo, in equilibrium with solid Al₂₃B₅₀ from the Materials Project and solid MoAlB from the Materials Project. The higher the heat at saturation, the less dissolves.", "With the Al on Mo, relaxing moves the nearest atoms: 10 B by under 0.01 Å on average. The Al ends 0.13 Å off the site, and as nearest neighbours has 10 B at 2.09 to 2.43 Å. By the cell's stress and the host's bulk modulus, each atom of Al would shrink the crystal by 0.6 Å³, or 7% of a mean atom's volume. This state has no moments, and no run started with one on the solute.", "On B1 the Al would change the volume by +9.0 Å³, and has 3 B at 2.08 Å and 4 Mo at 2.36 to 2.45 Å. On B2 it would change the volume by +11.0 Å³, and has 3 B at 1.93 Å.", "No site between the atoms was calculated. Each cell was relaxed again after the Al had been pushed 0.3 Å off its place, so that no symmetry could hold it. That gained no more than 0.02 eV. A lower form may still have been missed. Zero-point motion and the entropy of vibrations are left out."]}, "run_times": {"this_property": ["Choice of a supercell: 3 s on 16 vCPUs (AMD EPYC).", "r²SCAN single point, 9 runs: from 17 s (6 atoms, 2,800 k-points) to 85 s (96 atoms, 175 k-points) on 16 vCPUs (AMD EPYC), summing to 7.6 min.", "r²SCAN relaxation in a fixed cell, 9 runs (96 atoms, 3×3×3 k-mesh): from 28 s (4 steps) to 1.8 min (6 steps) on 16 vCPUs, summing to 8.7 min.", "Together these used 4.4 vCPU-hours.", "Its runs, timed or not, include those on the perfect crystal, but not any shared ones behind its elements' energies and its competing phases."]}}